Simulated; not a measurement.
{"formula": "Ag2OF2", "space_group": "C2/m", "property": "magnetic ordering temperature, exchange couplings and magnons", "method": {"name": "r²SCAN linear response, with a classical Monte Carlo", "program": "The DFT code and UppASD 6.0.2", "known_error": "Our tests had too few crystals with such spins to give its error."}, "notes": ["The spins are turned slightly, with all the electrons free to relax, and the energy is mapped on E = −Σ J e·e over pairs of unit vectors, so a positive J favours parallel spins.", "The response is on a k-mesh of 100 points, with 212 empty bands and a smearing of 0.05 eV.", "The Curie–Weiss temperature is much rougher than an ordering temperature, and can have the wrong sign where couplings compete.", "With the same couplings, quantum spins S would have mean-field and Curie–Weiss temperatures (S + 1)/S times as large as these classical ones.", "An element's sites are numbered as they come in the structure.", "The remaining notes are on the crystal's structure and ground state.", "Where the moments lie on non-metals, the gap in r²SCAN can be far narrower than a hybrid functional's.", "r²SCAN can choose the wrong magnetic order, or give one to a crystal that really has none."], "caution": "Some of these results are doubtful; see the notes after them.", "structure": {"cell": {"a": 14.534, "b": 3.359, "c": 6.675, "beta": 107.65}, "sites": [["Ag", "4i", 0.1457, 0, 0.3418], ["Ag", "4i", 0.1722, 0, 0.864], ["O", "4i", 0.0021, 0, 0.5951], ["F", "4i", 0.3143, 0, 0.3796], ["F", "4i", 0.3621, 0, 0.9173]], "relaxed_in": "r²SCAN", "starting_structure": "a calculated one from the Alexandria database"}, "values": {"neel_temperature_K": null}, "ground_state": {"method": "r²SCAN", "program": "dft", "energy_above_hull_meV_per_atom": 63, "magnetic_order": "antiferromagnetic"}, "notes_on_the_results": {"notes": ["None of the figures below is given as a value, since its spins lie on molecules or small clusters, whose atoms turn together, and the model takes each atom for a spin of its own.", "In this calculation it is an insulator. Its spins are O 1.00 μB, with what they induce around them. The moment on Ag1 (0.13 μB) counts as induced, and not as a spin.", "The chief couplings in meV, each with the first atom's number of such neighbours and how their spins lie: O–O +605.6 (1 at 1.25 Å, parallel), +0.12 (2 at 3.36 Å, opposed), −1.6 (2 at 3.58 Å, opposed), +0.05 (2 at 7.47 Å, opposed), −0.04 (6 at 7.47 Å, 67% opposed).", "All of one atom's couplings add up to: O +608 meV. In such a sum each counts as positive where it favours this order. The model fades them out between 7 and 14 Å, and each sum is of the faded ones, though the chief couplings are given whole. In the model, parallel spins lie 3.3 meV per spin above this order, with the structure held.", "This order isn't quite stable in the model, but cooling it in UppASD finds nothing that is lower by a thousandth of its energy.", "In a classical Monte Carlo (UppASD) it is disordered even at a twenty-fifth of the 2350 K of mean field, so no ordering temperature or magnons are given. Its couplings of over a twentieth of the strongest join the spins only into small groups. The Curie–Weiss temperature is +2330 K.", "The remaining notes are on the crystal's structure and ground state.", "The crystal's relaxation began in space group P-1 with 10 atoms in the primitive cell, and ended within 0.03 Å of the higher symmetry of space group C2/m."]}, "run_times": {"this_property": ["r²SCAN single point (20 atoms, 48 k-points, spin-polarised, light settings): 23 s on 16 vCPUs (AMD EPYC).", "r²SCAN single point with exchange couplings (20 atoms, 100 k-points, spin-polarised): 15 min on 16 vCPUs (AMD EPYC).", "UppASD, classical Heisenberg Monte Carlo temperature scan with the model's ground state and spin waves (4 spins and 278 couplings per cell, supercells of some thousands of spins): 7 s on 16 vCPUs (Intel Xeon).", "Together these used 4.2 vCPU-hours."]}}